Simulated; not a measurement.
{"formula": "Ca2CoC4", "space_group": "Ibam", "property": "orbital make-up of the electronic states", "method": {"name": "r²SCAN, with Löwdin's projections of the states", "program": "our DFT code", "known_error": "In our tests on 61 crystals, our DFT code and VASP agreed within 0.05 eV on a centre and 1 point on a share nine times in ten, but another choice of orbitals often changes a share by 10 to 60% of itself, and typically moves a centre by 0.1 eV, or by 0.3 for an early metal's d and 0.7 for a metal's p."}, "notes": ["Our DFT code projects the states on free atoms' orbitals, made orthogonal by Löwdin's method, and our own script averages over energy, so counts and shares are approximate.", "A shell's centre is the mean energy of the middle 80% of its filled states, over all its element's atoms, and its marks are the means around their 10% and 90% points. Its count includes its share of the bonds, so a formally empty shell has one too.", "Energies are from the Fermi level, and states are counted down to −12 eV, or −17 for C 2p. A shell may have gaps between its marks, so its centre is a mean and needn't be a level. Weight in a distant band can pull a mark far out, and the centre too.", "Densities of states are of both spins, and are converged to about 5%, except beside narrow peaks and in dips. Those at the Fermi level are averaged over about 0.1 eV, so beside a steep edge they take in its tail.", "The rest of the states lies in shells that aren't named, such as most elements' outer s, or in no orbital, as between the atoms. Most metals' empty p shells aren't projected on, so their neighbours' counts and shares take in part of that weight.", "The empty d shell of Ca is projected on for the shares, and not for the counts.", "The d shell of Ca is wide enough to take in part of the neighbours' states, so its weight at the Fermi level can be too high.", "The remaining notes are on the crystal's structure and ground state.", "r²SCAN puts the magnetic metals Cr, Fe and Co too low in energy beside many of their compounds, so one that has been made can seem unstable, most of all where that element is among its competing phases.", "r²SCAN can give a metal moments that are too large, or that the real one lacks, and can choose the wrong order."], "caution": "The crystal's structure or ground state is in some doubt; see the notes after the results.", "values": {"filled_shells": {"Co 3d": {"electrons_per_atom": 7.8, "centre_eV": -1.77, "lower_mark_eV": -5.1, "upper_mark_eV": -0.6}, "C 2p": {"electrons_per_atom": 3.4, "centre_eV": -4.55, "lower_mark_eV": -9.6, "upper_mark_eV": -1.4}}, "states_at_the_fermi_level_per_eV_per_atom": 0.098, "mean_states_per_eV_per_atom_in_ranges_from_the_fermi_level": {"−1.5 to 0 eV": 0.6, "−0.3 to 0 eV": 0.19, "0 to 0.3 eV": 0.13, "0 to 1.5 eV": 0.25}, "shares_at_the_fermi_level_percent": {"Co 3d": 42, "C 2p": 33, "Ca 3d": 15, "the rest": 11}, "states_at_the_fermi_level_per_eV_per_atom_of_its_element": {"Ca 3d": 0.051, "Co 3d": 0.29, "C 2p": 0.056}}, "structure": {"cell": {"a": 7.424, "b": 10.405, "c": 5.027}, "sites": [["Ca", "8j", 0.1691, 0.3566, 0], ["Co", "4a", 0, 0, 0.25], ["C", "8j", 0.1673, 0.0812, 0], ["C", "8j", 0.1727, 0.6302, 0]], "relaxed_in": "r²SCAN", "starting_structure": "a calculated one from the Alexandria database"}, "ground_state": {"method": "r²SCAN", "program": "our DFT code", "energy_above_hull_meV_per_atom": 99, "magnetic_order": "antiferromagnetic"}, "notes_on_the_results": {"notes": ["Within 1.5 eV of the Fermi level the density of states, per eV and atom and averaged over about 0.1 eV, is highest (1.07) at −1.00 eV. It stays above half of that from −1.88 to −0.63 eV, which reaches beyond those 1.5 eV. Within 1.5 eV of the Fermi level it is lowest (0.083) at +0.75 eV.", "The remaining notes are on the crystal's structure and ground state.", "In its magnetic order, a distortion shifts atoms by up to 0.02 Å, which is averaged out in the structure that is given."]}, "run_times": {"this_property": ["Our DFT code, r²SCAN single point with density of states, 2 runs (28 atoms, 180 k-points, 800-point k-mesh for the density of states, spin-polarised): 6.2 to 6.8 min each on 16 vCPUs (AMD EPYC).", "Of these, the runs added for the analysis of the shells (methods run: r²SCAN) used 99 vCPU-minutes.", "Of these, the runs added for the analysis of the Fermi level (methods run: r²SCAN) used 1.8 vCPU-hours.", "A calculation may also rest on runs that weren't added for it."]}}